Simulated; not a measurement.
{"formula": "C10H13ClN2O4S", "space_group": "C2/m", "property": "spin–orbit splittings at the band edges", "method": {"name": "r²SCAN with spin–orbit coupling", "program": "dft", "known_error": "In our tests on 11 semiconductors with no atom heavier than tellurium, r²SCAN's split-off energies were typically 5% under the measured ones (in Carrier and Wei, arXiv:cond-mat/0403409), while its gaps are usually too narrow, and its spin splittings have had only one test against measurement (Sakano et al., arXiv:1205.3005)."}, "notes": ["The bands, and so the gap, were made self-consistent with spin–orbit coupling, with no atom moved.", "The crystal has an inversion, which with time reversal keeps every level twofold, so no band's spins are split.", "The remaining notes are on the crystal's structure and ground state.", "In a crystal of molecules, the gap in r²SCAN+rVV10 was typically 35 to 45% narrower than by G₀W₀ in our tests."], "caution": "The crystal's structure or ground state is in some doubt; see the notes after the results.", "structure": {"cell": {"a": 16.165, "b": 6.643, "c": 12.29, "beta": 109.02}, "sites": [["C", "4i", 0.1256, 0, 0.4266], ["C", "4i", 0.1629, 0, 0.3402], ["C", "4i", 0.1808, 0, 0.5402], ["C", "4i", 0.2535, 0, 0.3656], ["C", "4i", 0.2718, 0, 0.5685], ["C", "4i", 0.3076, 0, 0.479], ["C", "4i", 0.2967, 0, 0.7719], ["C", "4i", 0.3387, 0, 0.9792], ["C", "8j", 0.1237, 0.309, 0.9574], ["H", "4i", 0.0553, 0, 0.4068], ["H", "4i", 0.2819, 0, 0.297], ["H", "4i", 0.2676, 0, 0.9546], ["H", "4i", 0.378, 0, 0.4991], ["H", "4i", 0.3938, 0, 0.6971], ["H", "8j", 0.026, 0.3833, 0.6861], ["H", "8j", 0.0525, 0.307, 0.9345], ["H", "8j", 0.1398, 0.2989, 0.878], ["H", "8j", 0.1508, 0.1775, 1.0102], ["O", "4i", 0.3604, 0, 0.8714], ["O", "4i", 0.4976, 0, 0.7056], ["O", "8j", 0.0842, 0.183, 0.6419], ["N", "4i", 0.2146, 0, 0.7667], ["N", "4i", 0.3264, 0, 0.6817], ["S", "4i", 0.1345, 0, 0.65], ["Cl", "4i", 0.0951, 0, 0.198]], "relaxed_in": "r²SCAN+rVV10", "starting_structure": "a measured one from the Crystallography Open Database"}, "values": {"r²SCAN_gap_without_the_coupling_eV": 3.32, "r²SCAN_gap_with_the_coupling_eV": 3.32, "valence_top_at": "Γ", "conduction_bottom_at": "Γ", "valence_spin_splitting_meV": 0, "valence_spin_splitting_coefficient_α_eV_Å": 0, "conduction_spin_splitting_meV": 0, "conduction_spin_splitting_coefficient_α_eV_Å": 0}, "ground_state": {"method": "r²SCAN+rVV10", "program": "dft", "energy_above_hull_meV_per_atom": 241, "magnetic_order": "none"}, "notes_on_the_results": {"notes": ["Without the coupling, neither edge is a threefold level that lies clear of the other bands, so no split-off energy is given.", "The remaining notes are on the crystal's structure and ground state.", "The crystal's relaxation moved far from the starting structure.", "Its volume ends 6% smaller than in the measured structure from which it began. The calculation leaves out thermal and zero-point expansion."]}, "run_times": {"this_property": ["r²SCAN single point, 2 runs (62 atoms): 9 s (25 k-points) and 12 s (72 k-points) on 16 vCPUs.", "r²SCAN single point with band energies, 2 runs (62 atoms, 25 k-points): 18 s (bands at 28 k-points) and 42 s (bands at 51 k-points) on 16 vCPUs (Intel Xeon).", "r²SCAN+SOC single point with band energies (62 atoms, 25 k-points, with a search for the band edges over many further k-points): 52 s on 16 vCPUs (Intel Xeon).", "Together these used 35 vCPU-minutes."]}}